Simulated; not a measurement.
{"formula": "Ca3IrGe3", "space_group": "Cmcm", "property": "relaxed structure and formation energy", "method": {"name": "r²SCAN", "program": "dft", "known_error": "On alloys and other crystals with few anions or none in our tests, it missed measured formation enthalpies by 0.05 eV per atom and volumes by 1.5% on average. Its competing phases and elements may have used any of our builds. Put on one zero, their energies agreed within 0.13 meV per atom in nine of ten, but about one magnetic run in fifty ended in another state."}, "notes": ["A learned potential took the relaxation's first steps, and DFT finished it. No distortion of lower symmetry was looked for, except any that an order of spins or orbitals brings, so the crystal may be unstable against one.", "The values with spin–orbit coupling rest on a further run, with no atom moved. All the others leave it out.", "The hull is built from a list of measured and predicted phases of these elements, in the same method. Most of those were relaxed by a learned potential and then loosely by DFT, which in a few left the potential's cell as it was.", "In our tests the cohesive energies of 22 transition metals missed by 0.4 eV per atom on average, and a compound carries its elements' errors in proportion.", "The states at the Fermi level are averaged over about 0.1 eV.", "A label such as Ca1 counts that element's sites, in the structure's order.", "The formation energy is relative to fcc Ca, fcc Ir and diamond Ge.", "Our list of phases has no other structure of this formula, so none was compared."], "structure": {"cell": {"a": 4.215, "b": 10.706, "c": 13.514}, "sites": [["Ca", "4c", 0, 0.0044, 0.25], ["Ca", "8f", 0, 0.2796, 0.6012], ["Ir", "4a", 0, 0, 0], ["Ge", "4c", 0, 0.2939, 0.25], ["Ge", "8f", 0, 0.4341, 0.0905]], "relaxed_in": "r²SCAN", "before_relaxation": {"source": "a calculated one from the Alexandria database", "space_group": "Cmcm", "cell": {"a": 4.234, "b": 10.778, "c": 13.645}, "sites": [["Ca", "4c", 0, 0.0047, 0.25], ["Ca", "8f", 0, 0.2803, 0.6006], ["Ir", "4a", 0, 0, 0], ["Ge", "4c", 0, 0.2928, 0.25], ["Ge", "8f", 0, 0.4339, 0.0908]]}}, "values": {"formation_energy_eV_per_atom": -0.717, "energy_above_hull_meV_per_atom": 39, "cohesive_energy_eV_per_atom": 4.29, "band_gap_eV": 0.0, "states_at_fermi_level_per_eV_per_atom": 0.42, "unenhanced_sommerfeld_coefficient_mJ_per_K2_per_mol_of_atoms": 1.0, "density_g_per_cm3": 5.78, "volume_Å3_per_atom": 21.78, "magnetic_order": "none", "formation_energy_with_spin_orbit_eV_per_atom": -0.715, "band_gap_with_spin_orbit_eV": 0.0, "states_at_fermi_level_with_spin_orbit_per_eV_per_atom": 0.42, "dimensions_of_bonding": 3, "is_polar": false, "nearest_neighbours_Å": {"Ir–Ge": 2.54, "Ge–Ge": 2.63, "Ca–Ge": 3.02}, "neighbours": {"Ca1": "7 Ge (2 at 3.09, 1 at 3.10 and 4 at 3.11 Å), 2 Ir at 3.38 Å and 6 Ca (2 at 3.65 and 4 at 3.72 Å)", "Ca2": "6 Ge (2 at 3.02, 2 at 3.07 and 2 at 3.11 Å), 3 Ir (1 at 3.29 and 2 at 3.45 Å) and 5 Ca (2 at 3.51, 1 at 3.65 and 2 at 3.72 Å)", "Ir": "4 Ge at 2.54 Å and 8 Ca (2 at 3.29, 2 at 3.38 and 4 at 3.45 Å)", "Ge1": "2 Ge at 2.63 Å (110° apart) and 7 Ca (4 at 3.02, 2 at 3.09 and 1 at 3.10 Å)", "Ge2": "2 Ir at 2.54 Å, 2 Ge at 2.63 and 2.82 Å and 6 Ca (2 at 3.07 and 4 at 3.11 Å)"}, "lowest_mixture_of_other_formulas": [{"formula": "Ca2IrGe2", "space_group": "C2/m", "share_of_atoms": 0.714, "formation_energy_eV_per_atom": -0.756, "structure_is_from": "OQMD"}, {"formula": "CaGe", "space_group": "Cmcm", "share_of_atoms": 0.286, "formation_energy_eV_per_atom": -0.757, "structure_is_from": "the Materials Project"}], "energy_above_that_mixture_meV_per_atom": 39}, "notes_on_the_results": {"notes": ["The relaxed crystal is itself among the listed phases, one from Alexandria.", "No lower state came from starting with parallel or opposed spins."]}, "run_times": {"relaxation_and_ground_state": ["The learned potential PET-MAD, first guess at the structure, which DFT may not use (14 atoms): 14 s on 4 vCPUs (AMD EPYC).", "r²SCAN single point, 3 runs (14 atoms): from 17 s (120 k-points, light settings) to 30 s (180 k-points, light settings) on 4 vCPUs (Intel Xeon), summing to 67 s.", "r²SCAN single point, 8 runs: from 7 s (14 atoms, 120 k-points, spin-polarised, light settings) to 61 s (28 atoms, 90 k-points, spin-polarised, light settings) on 16 vCPUs, summing to 2.9 min.", "r²SCAN relaxation (14 atoms, 180 k-points, 6 steps): 19 s on 16 vCPUs (Intel Xeon).", "r²SCAN single point with band energies (14 atoms, 180 k-points, bands at 150 k-points): 25 s on 16 vCPUs (Intel Xeon).", "r²SCAN single point with density of states (14 atoms, 96 k-points, 768-point k-mesh for the density of states): 34 s on 16 vCPUs (Intel Xeon).", "r²SCAN+SOC single point with density of states (14 atoms, 96 k-points, 768-point k-mesh for the density of states): 78 s on 16 vCPUs (Intel Xeon).", "Together these used 93 vCPU-minutes."]}}